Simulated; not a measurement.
{"property": "energy of a planar fault", "host": "GaP", "host_structure": "zinc-blende", "fault": "intrinsic stacking fault on (1 1 1)", "condition": "10×10²⁰ free electrons per cm³", "series": ["The intrinsic stacking fault on (1 1 1) in zinc-blende GaP, by free carriers"], "definition": "The energy is the excess over the perfect crystal, for each unit of the fault's area. The carriers have a uniform background of opposite charge in place of dopants, in the neutral crystal's lattice. The smearing weakens their binding, and a deep level can draw only on the carriers of this short cell.", "method": "r²SCAN, with plane waves and PAW, in a periodic cell of 28 atoms with no vacuum, and one fault in its 44 Å. The stacking defines the structure, so none was searched for. The atoms and the cell relaxed along the normal, keeping the threefold symmetry. The plane waves faded out smoothly about a cutoff of 360 eV, with Gaussian smearing of 0.1 eV, and energies are taken to zero width. It was relaxed on 13×13×1 k-points, and its energy is on 26×26×2. The DFT code's search for lower electronic states ran on each final structure, and included magnetic ones. HSE06, PBEsol and LDA repeated it as single points on r²SCAN's structures, at 300, 300 and 300 eV. The structures were scaled by 0.998 for PBEsol and 0.989 for LDA, which brings the pure host to that functional's own volume. HSE06 took the coarser mesh, and its energies add r²SCAN's change from that to the finer one. There is no spin–orbit coupling, and no vibration or temperature. Neighbours are listed out to 2.88 Å, or to 1.22 times the nearest one's distance if that is more.", "known_errors": "Against measured intrinsic, I2 and single Shockley faults in 20 semiconductors, the median error was 10% (6 mJ/m²) in r²SCAN, 11% in HSE06, 18% in PBEsol and 29% in LDA. r²SCAN missed by a factor of 1.7 to 4.6 in ZnO, where it was low, and in GaN, InN, BeO, ZnS and ZnSe, where it was high. Other stackings' energies weren't checked. Cells half as long again moved 14 faults' energies by 1.2 mJ/m² (0.5%) on average, and at most by 9 (2.5%). The effect of strain or of carriers hasn't been checked against measurements.", "fault_energy_mJ_per_m2": {"r2SCAN": 32.8, "HSE06": 32.7, "PBEsol": 24.9, "LDA": 29.6}, "agreement": "The methods agree on the sign. They span 7.9, or 26% of their mean size.", "at_the_fault_r2SCAN": {"energy_for_each_cell_of_the_plane_meV": 26.3, "area_of_that_cell_ang2": 12.87, "on_the_coarser_mesh_mJ_per_m2": 32.8, "expansion_along_the_normal_ang": 0.016, "layers_by_cubic_or_hexagonal_stacking": "cccccchhcccccc", "nearest_inequivalent_atoms": [{"element": "P", "height_ang": -3.55, "stacking": "cubic", "neighbours_ang": "1 Ga at 2.357, 3 Ga at 2.362", "bader_charge_e": -0.94}, {"element": "Ga", "height_ang": -2.76, "stacking": "hexagonal", "neighbours_ang": "4 P at 2.363", "bader_charge_e": 0.9}, {"element": "P", "height_ang": -0.4, "stacking": "hexagonal", "neighbours_ang": "3 Ga at 2.361, 1 Ga at 2.366", "bader_charge_e": -0.94}, {"element": "Ga", "height_ang": 0.39, "stacking": "hexagonal", "neighbours_ang": "3 P at 2.361, 1 P at 2.373", "bader_charge_e": 0.9}, {"element": "P", "height_ang": 2.76, "stacking": "hexagonal", "neighbours_ang": "3 Ga at 2.360, 1 Ga at 2.373", "bader_charge_e": -0.94}, {"element": "Ga", "height_ang": 3.55, "stacking": "cubic", "neighbours_ang": "4 P at 2.361", "bader_charge_e": 0.91}]}, "perfect_crystal_r2SCAN": {"space_group": "F-43m (216)", "unstrained_cell_to_which_the_indices_refer": {"a_ang": 5.452, "b_ang": 5.452, "c_ang": 5.452, "alpha": 90.0, "beta": 90.0, "gamma": 90.0}, "bulk_modulus_at_fixed_shape_and_sites_GPa": 88, "unstrained_gap_eV": 1.85, "atoms": [{"element": "P", "neighbours_ang": "4 Ga at 2.361", "bader_charge_e": -0.94}, {"element": "Ga", "neighbours_ang": "4 P at 2.361", "bader_charge_e": 0.9}]}, "structure_r2SCAN": {"space_group": "P3m1 (156)", "cell_ang": [[3.855, 0.0, 0.0], [1.928, 3.339, 0.0], [0.0, 0.0, 44.083]], "atoms_ang": ["Ga 0.000 0.000 -0.008", "P 0.000 0.000 2.354", "Ga 3.855 2.226 3.139", "P 3.855 2.226 5.500", "Ga 1.928 1.113 6.286", "P 1.928 1.113 8.647", "Ga 0.000 0.000 9.434", "P 0.000 0.000 11.794", "Ga 3.855 2.226 12.582", "P 3.855 2.226 14.941", "Ga 1.928 1.113 15.730", "P 1.928 1.113 18.087", "Ga 0.000 0.000 18.877", "P 0.000 0.000 21.243", "Ga 1.928 1.113 22.031", "P 1.928 1.113 24.405", "Ga 0.000 0.000 25.190", "P 0.000 0.000 27.554", "Ga 3.855 2.226 28.339", "P 3.855 2.226 30.701", "Ga 1.928 1.113 31.486", "P 1.928 1.113 33.848", "Ga 0.000 0.000 34.634", "P 0.000 0.000 36.995", "Ga 3.855 2.226 37.782", "P 3.855 2.226 40.143", "Ga 1.928 1.113 40.929", "P 1.928 1.113 43.290"]}, "run_times": ["r²SCAN relaxation of the perfect crystal, in the DFT code (2 atoms): 7 s on 8 vCPUs (AMD EPYC).", "r²SCAN relaxation of a fault, with single points of it and of the perfect crystal, in the DFT code (28 atoms): 1,144 s on 16 vCPUs (Intel Xeon).", "HSE06 single points on r²SCAN's structures, in the DFT code (28 atoms): 586 s on 16 vCPUs (AMD EPYC).", "PBEsol search for the perfect crystal's volume, in the DFT code (2 atoms): 5 s on 8 vCPUs (AMD EPYC).", "PBEsol single points on r²SCAN's structures, in the DFT code (28 atoms): 270 s on 16 vCPUs (Intel Xeon 6975P-C).", "LDA search for the perfect crystal's volume, in the DFT code (2 atoms): 5 s on 8 vCPUs (AMD EPYC).", "LDA single points on r²SCAN's structures, in the DFT code (28 atoms): 352 s on 16 vCPUs (Intel Xeon)."]}